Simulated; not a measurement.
{"material": "amorphous SiO₂/largely crystalline HfO₂ with an oxide layer of 50% Sc and 50% Ta, at 10.9×10¹⁴ cations/cm²", "family": "thinner and thicker dipole layers between amorphous silica and largely crystalline hafnia", "design": {"dopant": "Ta", "codopant": "Sc", "share": 50, "cations": 12}, "added_cations_1e14_per_cm2": {"Sc": 5.44, "Ta": 5.44}, "method": "Learned potentials made this structure. NEP89 quenched the two films, and PET-MAD relaxed them, and then, with every mass set to 25 u, melted the middle of the stack at 5000 K, held it at 3200 K for 4.5 ps, cooled it to 1400 K in 9 ps and then to 100 K, and relaxed it. r²SCAN at 500 eV (PAW, Γ point, dipole correction) then relaxed it for up to 12 steps, towards 0.12 eV/Å. Atoms tagged 0 stayed where the potentials put them, and those tagged 2 moved as one body. The undoped stacks' and crystalline oxides' values were calculated beforehand in the DFT code, with the same PAW files. A threshold shift is the vacuum step of a blank, which is the same stack with a layer of HfO₂, less this stack's. The blank's layer has as many cations as this one. What HSE06 adds to the blank is taken from a blank with eight. No cell was tested for whether bonds still join the silica to the hafnia.", "check_against_measurements": "At this dose the method failed its check. With La, Al and Y, mean shifts from the blank were 0.37 V off, where predicting no shift gives 0.29, though the three came out in the measured order. From the stack with no layer, which wasn't the check's zero, they were 0.20 V off. The measured values were interpolated or scaled from other doses, and the other elements and quantities are unchecked at this one. Measured with Sc alone, in other stacks: −0.05 V for a whole film of its oxide, with fixed charge taken out (Adachi et al., ECS Transactions 11(4), 157, 2007). Measured with Ta alone, in other stacks: about +0.1 V from a cap of unknown dose (Sato et al., VLSI Symposium 2008).", "limits": "There is no silicon channel, gate metal or fixed charge, and the layer was put at the interface by hand. The potentials have no explicit long-range electrostatics. PET-MAD's energies favour large dipoles more than r²SCAN's do, so it probably exaggerates differences between layers. The slab's free faces can set its gap. The melt's height is fixed by an assumed volume for each oxide, which the added thickness mostly repeats.", "note": "This is one small glass. Its step scatters from glass to glass by 0.6 to 1.2 V, depending on the layer, so only the mean of many is a prediction. A state's shares are as the DFT code divides it among the atoms, and another division would give other shares.", "zero_of_the_shifts": "The blank only adds HfO₂ to HfO₂, which should shift nothing, yet its vacuum step lies 0.41 ± 0.05 V from that of the stack with no layer, for an unknown cause. So the zero of these shifts is unsure by about that much, and those from the blank were mostly more negative than the measured ones. This layer's mean shift is negative from the blank and positive from the stack with no layer, so the calculation doesn't show which way it moves a threshold.", "threshold_shift_of_all_cells_V": {"mean": -0.111, "standard_error": 0.075, "cells": 128, "mean_from_the_stack_with_no_layer": 0.299}, "r2SCAN": {"vacuum_step_hafnia_less_silica_eV": -1.162, "slab_gap_eV": 3.884, "highest_filled_state_shares": {"O": 0.94, "Si": 0.03, "Hf": 0.01, "Sc": 0.01, "Ta": 0.01}, "lowest_empty_state_shares": {"O": 0.34, "Si": 0.0, "Hf": 0.14, "Sc": 0.06, "Ta": 0.45}, "threshold_shift_V": -0.555, "largest_force_left_eV_per_angstrom": 0.085, "dopants": {"Sc": {"effective_coordination_number": 4.47, "oxygen_bond_angstrom": 2.045, "share_of_its_oxygens_on_Si": 0.12, "share_of_its_oxygens_on_Hf": 0.5}, "Ta": {"effective_coordination_number": 5.16, "oxygen_bond_angstrom": 1.947, "share_of_its_oxygens_on_Si": 0.03, "share_of_its_oxygens_on_Hf": 0.6}}, "Si_O_Si_bridges": 46, "oxygens_on_one_Si": 4, "O_O_bonds": 0}, "structure_from_the_learned_potentials": {"cell_angstrom": [10.5, 10.5, 31.0], "elements": "O O Si O O O O O O Si Si Si Si O O Si O Si O O O Si Si O O Si O O Si O O O O Si O Si Si O O Si O O O O O O O O Si O O O Si O O O O Si Si Si Si O Si Si O O O O O Si O O Hf O O Hf O Hf Hf O O O Hf Hf O O Hf O Hf O Hf O O O Hf O Hf O O O O O Hf O O O O O O O O O O O O O O O O Hf O O Hf Hf O O O Hf O O Hf Hf O O O Hf O O Hf Hf O Hf Hf Hf O O Sc Sc O O Ta O Ta O O O Sc O O O Ta Sc O O Sc O Sc O O O O Ta O O Ta O O Ta O O", "tags": "110010010100100011101110111010101001111001101001011001010110000100111010212121212121211122222212111112212222111211112111111211222211222212212122111111111111111111111111111111111111", "positions_angstrom": [[0.088, 2.749, 12.791], [4.374, 8.499, 10.071], [0.344, 5.976, 6.397], [9.718, 9.804, 5.586], [4.407, 2.841, 10.795], [4.152, 6.838, 8.084], [7.251, 0.693, 5.47], [8.598, 4.235, 11.729], [0.529, 8.757, 7.704], [7.027, 10.015, 11.606], [0.458, 9.596, 9.076], [3.5, 6.407, 6.657], [5.506, 5.642, 12.052], [6.832, 5.11, 6.947], [0.654, 3.058, 8.129], [5.507, 4.121, 6.815], [6.992, 10.292, 10.001], [9.582, 8.354, 11.412], [8.156, 5.147, 9.434], [6.113, 8.684, 8.089], [1.49, 2.363, 10.537], [5.485, 3.64, 9.9], [8.539, 5.717, 12.451], [4.323, 5.068, 6.2], [9.248, 5.394, 13.829], [1.687, 9.571, 11.771], [4.837, 4.432, 12.886], [5.189, 3.599, 8.323], [0.409, 2.12, 9.399], [5.562, 2.706, 5.943], [3.328, 4.574, 17.016], [8.28, 10.356, 7.673], [7.284, 0.716, 12.669], [6.818, 10.139, 8.356], [4.544, 0.043, 5.553], [1.392, 2.16, 12.162], [4.213, 3.009, 12.414], [5.698, 9.274, 12.108], [9.685, 8.988, 9.914], [5.759, 1.071, 6.107], [3.595, 9.379, 7.704], [4.522, 6.9, 12.178], [6.924, 2.922, 10.129], [9.48, 6.137, 7.327], [2.669, 2.923, 12.789], [8.721, 3.647, 7.677], [3.735, 7.748, 5.695], [1.686, 9.412, 10.142], [0.486, 8.895, 6.07], [9.438, 2.518, 9.967], [9.295, 6.785, 11.48], [1.92, 6.02, 6.875], [4.563, 8.34, 8.508], [7.27, 3.028, 13.869], [1.916, 9.595, 5.625], [5.555, 5.159, 10.489], [0.292, 7.362, 5.501], [4.415, 8.409, 11.675], [6.466, 1.679, 13.752], [8.717, 0.44, 6.202], [3.476, 9.358, 6.076], [0.119, 4.393, 5.918], [10.071, 3.192, 6.912], [8.341, 3.687, 10.236], [9.642, 1.796, 6.2], [0.574, 0.648, 8.7], [3.076, 9.001, 12.316], [1.517, 0.551, 12.347], [9.514, 1.142, 14.687], [8.234, 5.179, 7.814], [8.314, 9.108, 12.123], [5.866, 0.78, 7.703], [6.582, 5.932, 24.004], [6.589, 3.37, 18.392], [4.833, 7.046, 23.713], [6.63, 6.859, 20.059], [6.58, 4.559, 25.476], [4.877, 4.076, 21.484], [1.334, 3.268, 25.104], [6.438, 0.423, 21.642], [3.084, 4.559, 25.474], [8.527, 2.744, 19.845], [8.333, 8.519, 25.099], [1.414, 9.446, 21.443], [1.336, 9.774, 23.517], [1.504, 8.078, 19.822], [8.423, 4.184, 21.414], [8.462, 2.958, 16.633], [3.082, 5.932, 24.001], [3.082, 9.809, 25.476], [10.083, 0.686, 24.0], [10.083, 4.562, 25.476], [3.083, 2.118, 25.53], [6.583, 7.368, 25.528], [3.123, 6.825, 20.227], [1.334, 4.523, 23.52], [10.208, 6.906, 19.969], [10.139, 5.662, 21.767], [4.847, 2.43, 20.092], [6.93, 8.617, 17.744], [6.489, 5.647, 21.735], [8.331, 4.524, 23.521], [8.333, 3.268, 25.103], [3.29, 7.339, 18.003], [10.083, 2.12, 25.528], [3.082, 7.368, 25.526], [4.833, 1.797, 23.713], [10.083, 7.371, 25.527], [1.444, 0.34, 19.941], [3.046, 5.604, 21.891], [6.575, 8.381, 21.663], [8.331, 9.773, 23.516], [10.122, 0.352, 21.874], [3.113, 8.311, 21.728], [10.156, 8.336, 21.495], [3.122, 0.424, 21.899], [8.332, 7.048, 23.712], [0.735, 2.66, 16.492], [6.693, 3.135, 21.559], [6.79, 1.68, 19.885], [6.533, 5.98, 18.215], [10.126, 3.08, 21.728], [10.125, 1.523, 20.199], [6.582, 0.683, 24.003], [9.948, 7.661, 17.994], [2.988, 3.047, 21.524], [10.082, 9.812, 25.469], [1.334, 8.518, 25.1], [4.832, 9.77, 23.518], [1.334, 1.8, 23.713], [8.306, 9.378, 21.493], [1.285, 4.26, 21.409], [4.834, 4.521, 23.518], [6.584, 2.118, 25.529], [6.583, 9.809, 25.474], [4.833, 8.516, 25.102], [6.412, 0.718, 18.152], [8.332, 1.799, 23.712], [3.082, 0.683, 24.004], [1.36, 4.007, 17.795], [1.332, 7.048, 23.711], [4.807, 9.489, 21.368], [10.082, 5.934, 24.004], [4.834, 3.267, 25.102], [9.97, 4.454, 18.222], [0.4, 8.711, 12.276], [9.179, 3.4, 13.916], [6.787, 7.033, 16.379], [6.39, 0.87, 15.152], [8.377, 0.147, 19.952], [2.965, 1.644, 20.092], [3.978, 10.449, 19.619], [0.552, 7.733, 16.308], [9.799, 8.305, 15.084], [4.989, 6.481, 15.712], [4.858, 7.88, 19.964], [8.529, 9.767, 14.538], [4.394, 9.735, 16.746], [8.48, 10.341, 16.528], [6.891, 8.777, 15.207], [6.207, 10.11, 16.619], [4.678, 3.75, 18.311], [8.343, 7.992, 19.911], [1.446, 5.504, 19.753], [8.771, 9.407, 18.268], [8.392, 5.474, 19.825], [2.988, 9.392, 18.062], [6.962, 6.123, 12.56], [1.307, 9.287, 16.996], [4.471, 5.131, 19.801], [1.192, 5.861, 16.799], [3.283, 6.402, 16.385], [8.158, 5.591, 16.367], [2.224, 7.475, 15.258], [9.653, 1.577, 16.518], [4.967, 1.816, 13.179], [3.078, 2.436, 18.338], [8.099, 4.563, 17.887], [1.188, 2.86, 19.764], [10.025, 0.798, 18.246]]}, "structure_after_r2SCAN": {"cell_angstrom": [10.5, 10.5, 31.0], "elements": "O O Si O O O O O O Si Si Si Si O O Si O Si O O O Si Si O O Si O O Si O O O O Si O Si Si O O Si O O O O O O O O Si O O O Si O O O O Si Si Si Si O Si Si O O O O O Si O O Hf O O Hf O Hf Hf O O O Hf Hf O O Hf O Hf O Hf O O O Hf O Hf O O O O O Hf O O O O O O O O O O O O O O O O Hf O O Hf Hf O O O Hf O O Hf Hf O O O Hf O O Hf Hf O Hf Hf Hf O O Sc Sc O O Ta O Ta O O O Sc O O O Ta Sc O O Sc O Sc O O O O Ta O O Ta O O Ta O O", "tags": "110010010100100011101110111010101001111001101001011001010110000100111010212121212121211122222212111112212222111211112111111211222211222212212122111111111111111111111111111111111111", "positions_angstrom": [[0.076, 2.774, 12.791], [4.374, 8.515, 10.07], [0.344, 5.976, 6.397], [9.718, 9.804, 5.586], [4.397, 2.849, 10.8], [4.152, 6.838, 8.084], [7.251, 0.693, 5.47], [8.594, 4.239, 11.722], [0.529, 8.757, 7.704], [7.022, 10.055, 11.59], [0.458, 9.596, 9.076], [3.5, 6.407, 6.657], [5.49, 5.66, 12.046], [6.832, 5.11, 6.947], [0.654, 3.058, 8.129], [5.507, 4.121, 6.815], [6.994, 10.301, 9.986], [9.566, 8.372, 11.41], [8.153, 5.145, 9.43], [6.113, 8.684, 8.089], [1.471, 2.388, 10.537], [5.474, 3.649, 9.902], [8.53, 5.714, 12.444], [4.323, 5.068, 6.2], [9.25, 5.398, 13.816], [1.678, 9.579, 11.762], [4.801, 4.458, 12.877], [5.189, 3.599, 8.323], [0.399, 2.121, 9.396], [5.562, 2.706, 5.943], [3.33, 4.519, 17.017], [8.28, 10.356, 7.673], [7.268, 0.808, 12.575], [6.818, 10.139, 8.356], [4.544, 0.043, 5.553], [1.371, 2.174, 12.157], [4.196, 3.026, 12.415], [5.696, 9.319, 12.104], [9.68, 8.996, 9.911], [5.759, 1.071, 6.107], [3.595, 9.379, 7.704], [4.531, 6.935, 12.177], [6.911, 2.93, 10.133], [9.48, 6.137, 7.327], [2.652, 2.923, 12.79], [8.721, 3.647, 7.677], [3.735, 7.748, 5.695], [1.684, 9.402, 10.137], [0.486, 8.895, 6.07], [9.422, 2.508, 9.954], [9.259, 6.809, 11.482], [1.92, 6.02, 6.875], [4.563, 8.34, 8.508], [7.255, 3.051, 13.896], [1.916, 9.595, 5.625], [5.538, 5.172, 10.486], [0.292, 7.362, 5.501], [4.417, 8.444, 11.675], [6.469, 1.695, 13.724], [8.717, 0.44, 6.202], [3.476, 9.358, 6.076], [0.119, 4.393, 5.918], [10.071, 3.192, 6.912], [8.333, 3.684, 10.234], [9.642, 1.796, 6.2], [0.574, 0.648, 8.7], [3.075, 9.034, 12.316], [1.477, 0.561, 12.322], [9.519, 1.14, 14.664], [8.234, 5.179, 7.814], [8.31, 9.154, 12.12], [5.866, 0.78, 7.703], [6.577, 5.853, 23.97], [6.601, 3.328, 18.374], [4.828, 6.966, 23.679], [6.636, 6.784, 20.046], [6.576, 4.48, 25.442], [4.882, 4.0, 21.452], [1.329, 3.189, 25.07], [6.432, 0.344, 21.606], [3.079, 4.48, 25.441], [8.537, 2.674, 19.821], [8.328, 8.44, 25.066], [1.423, 9.366, 21.412], [1.33, 9.695, 23.483], [1.512, 7.997, 19.802], [8.426, 4.098, 21.386], [8.488, 2.925, 16.618], [3.077, 5.853, 23.967], [3.077, 9.73, 25.442], [10.078, 0.606, 23.966], [10.078, 4.483, 25.443], [3.078, 2.039, 25.497], [6.578, 7.289, 25.495], [3.141, 6.753, 20.193], [1.329, 4.444, 23.486], [10.217, 6.845, 19.925], [10.148, 5.587, 21.72], [4.849, 2.36, 20.061], [6.948, 8.584, 17.69], [6.478, 5.569, 21.721], [8.326, 4.444, 23.487], [8.328, 3.189, 25.07], [3.317, 7.288, 17.963], [10.078, 2.041, 25.494], [3.077, 7.289, 25.492], [4.828, 1.718, 23.679], [10.078, 7.292, 25.494], [1.438, 0.276, 19.931], [3.047, 5.531, 21.856], [6.582, 8.296, 21.63], [8.326, 9.694, 23.482], [10.108, 0.269, 21.844], [3.122, 8.238, 21.695], [10.16, 8.258, 21.457], [3.123, 0.35, 21.867], [8.327, 6.969, 23.678], [0.739, 2.651, 16.49], [6.697, 3.056, 21.523], [6.797, 1.611, 19.846], [6.568, 5.952, 18.172], [10.131, 3.001, 21.712], [10.128, 1.45, 20.178], [6.577, 0.604, 23.969], [9.973, 7.625, 17.965], [2.985, 2.971, 21.5], [10.077, 9.732, 25.436], [1.329, 8.44, 25.066], [4.827, 9.691, 23.485], [1.329, 1.721, 23.679], [8.311, 9.299, 21.456], [1.288, 4.19, 21.378], [4.829, 4.442, 23.484], [6.579, 2.039, 25.495], [6.578, 9.73, 25.441], [4.828, 8.437, 25.068], [6.398, 0.681, 18.106], [8.328, 1.72, 23.678], [3.077, 0.604, 23.97], [1.364, 3.991, 17.798], [1.327, 6.969, 23.677], [4.811, 9.416, 21.332], [10.077, 5.855, 23.97], [4.829, 3.188, 25.068], [9.972, 4.463, 18.214], [0.392, 8.714, 12.266], [9.172, 3.404, 13.94], [6.808, 6.982, 16.331], [6.422, 0.813, 15.083], [8.366, 0.073, 19.916], [2.961, 1.58, 20.066], [3.979, 10.374, 19.592], [0.585, 7.705, 16.283], [9.833, 8.287, 15.069], [5.003, 6.415, 15.687], [4.869, 7.814, 19.929], [8.554, 9.735, 14.531], [4.421, 9.678, 16.682], [8.482, 10.324, 16.5], [6.926, 8.729, 15.166], [6.225, 10.068, 16.567], [4.679, 3.652, 18.278], [8.351, 7.92, 19.872], [1.48, 5.42, 19.703], [8.772, 9.353, 18.231], [8.362, 5.4, 19.814], [3.038, 9.342, 18.021], [6.952, 6.11, 12.563], [1.338, 9.254, 16.978], [4.498, 5.058, 19.766], [1.216, 5.827, 16.773], [3.295, 6.339, 16.352], [8.184, 5.546, 16.327], [2.243, 7.426, 15.221], [9.68, 1.544, 16.498], [4.951, 1.851, 13.203], [3.077, 2.346, 18.309], [8.1, 4.535, 17.862], [1.181, 2.796, 19.742], [10.03, 0.747, 18.223]]}, "run_times": ["melt and quench of 2 cells with the learned potential PET-MAD, 64 runs (180 atoms): 2,666 to 7,675 s each on 4 vCPUs (AMD EPYC, Intel Xeon).", "r²SCAN relaxation, 128 runs (180 atoms): 144 to 955 s each on 16 vCPUs (AMD EPYC, Intel Xeon).", "HSE06 single point, 4 runs (180 atoms): 532 to 933 s each on 16 vCPUs (AMD EPYC)."]}